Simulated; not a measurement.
{"formula": "Cs3RbBr4", "space_group": "Cmmm", "property": "Bader charges", "method": {"name": "r²SCAN+rVV10, with Bader's analysis of the density", "program": "our DFT code", "known_error": "In our tests on over 100 crystals, our DFT code's and VASP's mean charges of an element differed by 0.01 e in the median, and by about 0.3 e at most, in perchlorates, where our DFT code's match a calculation with all the electrons."}, "notes": ["A Bader charge is not an oxidation state: in a salt it's usually smaller, and in an alloy it also counts how the atoms share the space.", "Our own script averages the atoms' charges, and gives any maximum of the density on a bond between two like atoms of a non-metal or metalloid to those atoms.", "The remaining notes are on the crystal's structure and ground state.", "The gap of a halide in r²SCAN+rVV10 is typically 25 to 35% too narrow, by our tests."], "structure": {"cell": {"a": 10.101, "b": 14.266, "c": 5.037}, "sites": [["Cs", "2a", 0, 0, 0], ["Cs", "4f", 0.25, 0.25, 0.5], ["Rb", "2b", 0.5, 0, 0], ["Br", "4h", 0.2604, 0, 0.5], ["Br", "4i", 0, 0.2555, 0]], "relaxed_in": "r²SCAN+rVV10", "starting_structure": "a calculated one from the Alexandria database"}, "values": {"mean_charges_e": {"Cs": 0.83, "Rb": 0.85, "Br": -0.84}, "mean_basin_volumes_Å3": {"Cs": 40.7, "Rb": 30.9, "Br": 48.8}}, "ground_state": {"method": "r²SCAN+rVV10", "program": "our DFT code", "energy_above_hull_meV_per_atom": 37, "magnetic_order": "none"}, "notes_on_the_results": {"notes": ["The basins leave out 4% of the cell, where the density is under 0.001 electrons per bohr³."]}, "run_times": {"this_property": ["Our DFT code, r²SCAN+rVV10 single point with Bader charges (8 atoms, 120 k-points): 22 s on 4 vCPUs (Intel Xeon)."]}}